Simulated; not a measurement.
{"formula": "SrRh2Al5", "space_group": "Immm", "property": "Bader charges", "method": {"name": "r²SCAN, with Bader's analysis of the density", "program": "our DFT code", "known_error": "In our tests on over 100 crystals, our DFT code's and VASP's mean charges of an element differed by 0.01 e in the median, and by about 0.3 e at most, in perchlorates, where our DFT code's match a calculation with all the electrons."}, "notes": ["Sites are numbered by element in the order of the structure's list, and are given only where an element's atoms differ by 0.05 e or more.", "A Bader charge is not an oxidation state: in a salt it's usually smaller, and in an alloy it also counts how the atoms share the space.", "Our own script averages the atoms' charges, and gives any maximum of the density on a bond between two like atoms of a non-metal or metalloid to those atoms.", "Electrons between the atoms, as in an electride, count as an atom's unless the density has a maximum there."], "structure": {"cell": {"a": 4.053, "b": 7.301, "c": 10.083}, "sites": [["Sr", "2a", 0, 0, 0], ["Rh", "4j", 0.5, 0, 0.266], ["Al", "2d", 0.5, 0, 0.5], ["Al", "8l", 0, 0.1889, 0.339]], "relaxed_in": "r²SCAN", "starting_structure": "a calculated one from the Alexandria database"}, "values": {"mean_charges_e": {"Sr": 1.36, "Rh": -3.97, "Al": 1.32}, "charges_of_unlike_sites_e": {"Al1": 1.47, "Al2": 1.28}, "mean_basin_volumes_Å3": {"Sr": 19.1, "Rh": 36.2, "Al": 11.5}}, "ground_state": {"method": "r²SCAN", "program": "our DFT code", "energy_above_hull_meV_per_atom": 42, "magnetic_order": "none"}, "run_times": {"this_property": ["Our DFT code, r²SCAN single point with Bader charges (8 atoms, 576 k-points): 15 s on 4 vCPUs (AMD EPYC)."]}}